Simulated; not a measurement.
{"formula": "Na2RaCl4", "space_group": "Cmcm", "property": "refractive index and optical absorption", "method": {"name": "r²SCAN+rVV10 by independent particles, moved to HSE06's gap, without excitons, local fields, phonons or spin–orbit coupling", "program": "dft", "known_error": "In our tests on 54 crystals with direct gaps over 1.2 eV, it missed the refractive index measured below the gap by 3% on average, while Abbe numbers were about a quarter too high, and absorption near the edge was often only half the measured."}, "notes": ["The onsets rest on HSE06's gap, which is too narrow in such halides, and leave out excitons, which lower a real edge and so take back part of that error. In our tests on five, that gap lay from 1.5 eV under the measured edge of absorption to 0.3 above it.", "The remaining notes are on the crystal's structure and ground state.", "Nearly all the compounds of Ra from which the hull is built are copies of like elements' compounds, so a missing competing phase is likelier than usual.", "The gap of a halide in r²SCAN+rVV10 is typically 25 to 35% too narrow, by our tests."], "structure": {"cell": {"a": 4.276, "b": 12.793, "c": 13.534}, "sites": [["Na", "8f", 0, 0.3693, 0.0599], ["Ra", "4c", 0, 0.1124, 0.25], ["Cl", "4a", 0, 0, 0], ["Cl", "4c", 0, 0.4326, 0.25], ["Cl", "8f", 0, 0.2717, 0.6146]], "relaxed_in": "r²SCAN+rVV10", "starting_structure": "a guess, made by putting other elements into another crystal's structure, with its cell estimated from like compounds, by learned potentials and a fit to DFT's volumes"}, "values": {"refractive_index_at_long_wavelengths": 1.68, "electronic_permittivity": 2.81, "refractive_index_at_589_nm": 1.7, "refractive_index_at_589_nm_by_polarisation": {"along a": 1.71, "along b": 1.69, "along c": 1.69}, "birefringence_at_long_wavelengths": 0.023, "birefringence_at_589_nm": 0.024, "abbe_number": 47, "onset_of_direct_absorption_at_1_per_μm_eV": 6.37, "onset_above_band_gap_eV": 0.04, "onset_of_direct_absorption_at_10_per_μm_eV": 6.97, "direct_absorption_at_589_nm_per_μm": 0, "efficiency_of_an_ideal_solar_cell_0.5_μm_thick_by_direct_absorption_percent": 0.0}, "ground_state": {"method": "r²SCAN+rVV10", "program": "dft", "energy_above_hull_meV_per_atom": 52, "magnetic_order": "none"}, "notes_on_the_results": {"notes": ["Every transition is moved up by 0.67 eV, which makes the least direct gap 6.33 eV, as in HSE06. That is also its band gap.", "The transition across r²SCAN+rVV10's least direct gap, at Γ, is allowed: its Kane energy 2|p|²/m is 4.33 eV, as a mean over polarisations (0.00 along a, 7.7 along b and 5.3 along c). That is summed over the 2 transitions within about 0.03 eV of the lowest.", "Some polarisation reaches 1 per μm at 6.34 eV, and at 6.53 eV all of them do, a spread of 0.19 eV. By axis, it is first reached at 6.53 eV along a, 6.34 eV along b and 6.36 eV along c.", "Up to 13 eV, the mean ε₂, smoothed by 0.1 eV, has peaks of 4.9 at 8.9 eV and 4.1 at 11.7 eV."]}, "run_times": {"this_property": ["HSE06 single point with band energies (14 atoms, 12 k-points, bands at 3 k-points): 14 s on 16 vCPUs (Intel Xeon).", "r²SCAN+rVV10 single point with independent-particle optics, 2 runs (14 atoms, 48 k-points): 68 s (1 k-point for the optics, 52 empty bands) and 11 min (83 empty bands, k·p interpolation between the k-points) on 4 vCPUs (Intel Xeon).", "Together these used 51 vCPU-minutes."]}}